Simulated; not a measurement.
{"formula": "Ba2Ag2In", "space_group": "C2/m", "property": "Bader charges", "method": {"name": "r²SCAN, with Bader's analysis of the density", "program": "our DFT code", "known_error": "In our tests on over 100 crystals, our DFT code's and VASP's mean charges of an element differed by 0.01 e in the median, and by about 0.3 e at most, in perchlorates, where our DFT code's match a calculation with all the electrons."}, "notes": ["Sites are numbered by element in the order of the structure's list, and are given only where an element's atoms differ by 0.05 e or more.", "A Bader charge is not an oxidation state: in a salt it's usually smaller, and in an alloy it also counts how the atoms share the space.", "Our own script averages the atoms' charges, and gives any maximum of the density on a bond between two like atoms of a non-metal or metalloid to those atoms.", "Electrons between the atoms, as in an electride, count as an atom's unless the density has a maximum there."], "structure": {"cell": {"a": 13.107, "b": 4.824, "c": 11.887, "beta": 118.43}, "sites": [["Ba", "4i", -0.0022, 0, 0.3269], ["Ba", "4i", 0.1893, 0, 0.1269], ["Ag", "4i", 0.3717, 0, 0.4493], ["Ag", "4i", 0.49, 0, 0.1134], ["In", "4i", 0.2681, 0, 0.6167]], "relaxed_in": "r²SCAN", "starting_structure": "a calculated one from the Alexandria database"}, "values": {"mean_charges_e": {"Ba": 1.14, "Ag": -0.94, "In": -0.4}, "charges_of_unlike_sites_e": {"Ag1": -0.8, "Ag2": -1.09}, "mean_basin_volumes_Å3": {"Ba": 32.5, "Ag": 34.4, "In": 31.6}}, "ground_state": {"method": "r²SCAN", "program": "our DFT code", "energy_above_hull_meV_per_atom": 64, "magnetic_order": "none"}, "notes_on_the_results": {"notes": ["The remaining notes are on the crystal's structure and ground state.", "Another structure of this formula, one from Alexandria in space group Immm, lies 35 meV per atom below the crystal."]}, "run_times": {"this_property": ["Our DFT code, r²SCAN single point with Bader charges (10 atoms, 288 k-points): 25 s on 16 vCPUs (Intel Xeon)."]}}